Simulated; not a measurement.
{"formula": "B6As", "space_group": "R-3m", "property": "surface energy and band edges", "of": {"face": "(1 0 -1 1)", "termination": "As, with B at 0.36 Å beneath it as cut"}, "method": {"name": "r²SCAN on a slab, with HSE06 for the band edges that are marked so", "program": "dft", "known_error": "In our tests on ten faces, ionisation energies were on average 0.4 eV off in HSE06 and 0.8 in r²SCAN, and up to 1.1 and 1.7 too low (MgO), and seven faces' affinities 0.3 and 0.4 eV off on average, and up to 0.9 and 1.2; the surface energy is untested."}, "notes": ["The band edges are the crystal's own, and leave out the face's states in the gap.", "The cut breaks 7.5 B–As (2.00 Å), 3.8 As–As (2.39 Å) and 3.8 B–B (1.77 Å) bonds per nm², for the two new faces together.", "The slab is bare and stoichiometric. A learned potential (PET-OMat) chose its cut and starting positions, from which r²SCAN relaxed it, with its middle held. A reconstruction may have been missed.", "The remaining notes are on the crystal's structure and ground state.", "The gap in r²SCAN is typically 20 to 30% too narrow, by our tests."], "caution": "Some of these results are doubtful; see the notes after them.", "values": {"surface_energy_J_per_m2": 2.24, "ionisation_energy_eV": 6.75, "electron_affinity_eV": 3.88, "ionisation_energy_hse06_eV": 7.02, "electron_affinity_hse06_eV": 3.62, "gap_at_face_eV": 1.42, "filled_surface_states_above_valence_top_eV": 0.83, "empty_surface_states_below_conduction_bottom_eV": 0.63, "tensile_surface_stress_averaged_over_directions_N_per_m": 3.4, "outer_atoms_move_out_from_slab_middle_A": {"As": 0.18}}, "structure": {"cell": {"a": 6.132, "c": 11.896}, "sites": [["B", "18h", 0.1033, 0.8967, 0.3816], ["B", "18h", 0.1503, 0.8497, 0.5279], ["As", "6c", 0, 0, 0.1004]], "relaxed_in": "r²SCAN", "starting_structure": "a calculated one from the Materials Project", "slab": {"atoms": 140, "thickness_A": 24.2, "surface_cell": {"a": 6.13, "b": 8.69, "gamma": 90.0}}}, "ground_state": {"method": "r²SCAN", "program": "dft", "energy_above_hull_meV_per_atom": 0, "magnetic_order": "none"}, "notes_on_the_results": {"notes": ["Relaxing doubles the face's cell.", "It moves As atoms by up to 1.0 Å, so the values are of a face that has rearranged, and may no longer end as it was cut.", "The face's states suggest that broken B–B, B–As and As–As bonds are left dangling, and a face that rebonds can have a far lower energy and other band edges."]}, "run_times": {"this_property": ["The learned potential PET-OMat, first guess at the structure, which DFT may not use (14 atoms): 12 s on 4 vCPUs (Intel Xeon).", "The learned potential PET-OMat, screening and relaxations of candidate slabs, 3 runs (at most 128 atoms): from 2.1 min (1 face) to 6.5 min (12 faces) on 16 vCPUs, summing to 11 min.", "r²SCAN relaxation in a fixed cell, 2 runs (cell with vacuum): 21 s (42 atoms, 12 k-points, 6 steps) and 91 s (84 atoms, 6 k-points, 11 steps) on 4 vCPUs (AMD EPYC).", "r²SCAN relaxation in a fixed cell, 4 runs (cell with vacuum): from 10 s (42 atoms, 9 k-points, 6 steps) to 49 s (140 atoms, 6 k-points, 5 steps) on 16 vCPUs (AMD EPYC), summing to 1.7 min.", "r²SCAN single point, 7 runs (cell with vacuum): from 11 s (70 atoms, 16 k-points) to 82 s (140 atoms, 12 k-points) on 16 vCPUs (AMD EPYC), summing to 3.8 min.", "r²SCAN single point, 8 runs: from 9 s (14 atoms, 112 k-points) to 33 s (14 atoms, 1,377 k-points) on 4 vCPUs, summing to 2.2 min.", "r²SCAN single point with band energies, 3 runs (cell with vacuum): from 19 s (70 atoms, 16 k-points, bands at 7 k-points) to 2.2 min (140 atoms, 12 k-points, bands at 16 k-points) on 16 vCPUs (AMD EPYC), summing to 3.3 min.", "r²SCAN single point with band energies, 2 runs (14 atoms, bands at 1 k-point): 6 s (80 k-points) and 6 s (4×4×4 k-mesh) on 4 vCPUs (AMD EPYC).", "HSE06 single point with band energies (14 atoms, 80 k-points, bands at 5 k-points): 20 s on 16 vCPUs (Intel Xeon).", "HSE06 single point, 3 runs (cell with vacuum): from 43 s (42 atoms, 4 k-points) to 20 min (84 atoms, 4 k-points) on 16 vCPUs (AMD EPYC), summing to 23 min.", "Together these used 12 vCPU-hours.", "These runs were for 4 cuts of its faces together."]}}